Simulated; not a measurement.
{"formula": "Li6PS5At", "space_group": "Cc", "property": "relaxed structure and formation energy", "method": {"name": "r²SCAN", "program": "our DFT code", "known_error": "On compounds other than oxides and halides in our tests, it missed measured formation enthalpies by 0.06 eV per atom and volumes by 1.6% on average."}, "notes": ["A learned potential took the relaxation's first steps, and DFT finished it. No distortion of lower symmetry was looked for, except any that an order of spins or orbitals brings, so the crystal may be unstable against one.", "The values with spin–orbit coupling rest on a further run, with no atom moved. All the others leave it out. In our tests on six compounds, our DFT code and VASP differed by 0.01 eV per atom on average in the coupling's effect on the formation energy.", "The hull is built from a list of measured and predicted phases of these elements, in the same method. Most of those were relaxed by a learned potential and then loosely by DFT, which in a few left the potential's cell as it was.", "A label such as Li1 counts that element's sites, in the structure's order.", "Nearly all the compounds of At from which the hull is built are copies of like elements' compounds, so a missing competing phase is likelier than usual.", "Spin–orbit coupling, left out unless a result names it, is strong in At. In our r²SCAN tests it raised four astatides' formation energies by 0.2 eV per At atom, lowered KAtF₄'s by as much, and narrowed the astatides' gaps by up to 0.9 eV.", "Astatine has no stable isotope, so this crystal is radioactive.", "The gap in r²SCAN is typically 20 to 30% too narrow, by our tests.", "With spin–orbit coupling a gap in r²SCAN is usually too narrow, so it needn't be nearer the real one than the gap without."], "structure": {"cell": {"a": 12.573, "b": 7.253, "c": 12.393, "beta": 109.31}, "sites": [["Li", "4a", 0, 0.0059, 0], ["Li", "4a", 0.0176, 0.4928, 0.0004], ["Li", "4a", 0.1952, 0.0459, 0.7602], ["Li", "4a", 0.1971, 0.4433, 0.7611], ["Li", "4a", 0.2058, 0.1934, 0.5082], ["Li", "4a", 0.4283, 0.2497, 0.1793], ["P", "4a", 0.4598, 0.2464, 0.7391], ["S", "4a", 0.0866, 0.2458, 0.6158], ["S", "4a", 0.1329, 0.2554, 0.3002], ["S", "4a", 0.4009, 0.48, 0.7936], ["S", "4a", 0.4011, 0.0155, 0.7964], ["S", "4a", 0.4066, 0.2433, 0.5637], ["At", "4a", 0.2058, 0.2388, 0.9838]], "relaxed_in": "r²SCAN", "before_relaxation": {"source": "a guess, made by putting other elements into another crystal's structure, with its cell estimated from like compounds, by learned potentials and a fit to DFT's volumes", "space_group": "Cc", "cell": {"a": 12.587, "b": 7.268, "c": 12.373, "beta": 109.45}, "sites": [["Li", "4a", 0, 0.0031, 0], ["Li", "4a", 0.0156, 0.4952, 0.0008], ["Li", "4a", 0.1988, 0.0402, 0.7559], ["Li", "4a", 0.1997, 0.4463, 0.7594], ["Li", "4a", 0.2082, 0.2063, 0.5088], ["Li", "4a", 0.4341, 0.251, 0.185], ["P", "4a", 0.4622, 0.2463, 0.7394], ["S", "4a", 0.0889, 0.2457, 0.6171], ["S", "4a", 0.1354, 0.2554, 0.3013], ["S", "4a", 0.4028, 0.479, 0.7942], ["S", "4a", 0.4036, 0.0155, 0.7971], ["S", "4a", 0.4091, 0.2439, 0.5635], ["At", "4a", 0.2105, 0.2428, 0.9881]]}}, "values": {"formation_energy_eV_per_atom": -1.199, "energy_above_hull_meV_per_atom": 0, "band_gap_eV": 2.59, "gap_is_direct": true, "least_direct_gap_eV": 2.59, "density_g_per_cm3": 2.76, "volume_Å3_per_atom": 20.51, "magnetic_order": "none", "formation_energy_with_spin_orbit_eV_per_atom": -1.181, "band_gap_with_spin_orbit_eV": 2.21, "least_direct_gap_with_spin_orbit_eV": 2.21, "dimensions_of_bonding": 3, "is_polar": true, "nearest_neighbours_Å": {"P–S": 2.05, "Li–S": 2.34, "Li–At": 3.04}, "neighbours": {"Li1, Li3, Li4 and Li5": "3 S at 2.34 to 2.49 Å, 1 Li at 2.88 to 2.94 Å and 1 At at 3.07 to 3.15 Å [LiS₃At, with angles of 95 to 128°]", "Li2 and Li6": "3 S at 2.36 to 2.51 Å and 1 At at 3.04 to 3.06 Å [LiS₃At tetrahedron, angles 98 to 123°]", "P": "4 S at 2.05 Å", "S1": "6 Li at 2.34 to 2.37 Å", "S2, S3, S4 and S5": "1 P at 2.05 Å and 3 Li at 2.41 to 2.51 Å", "At": "6 Li at 3.04 to 3.15 Å"}, "lowest_mixture_of_other_formulas": [{"formula": "Li3PS4", "space_group": "Pmn2_1", "share_of_atoms": 0.615, "formation_energy_eV_per_atom": -1.08, "structure_is_from": "OQMD"}, {"formula": "Li2S", "space_group": "Fm-3m", "share_of_atoms": 0.231, "formation_energy_eV_per_atom": -1.511, "structure_is_from": "the Materials Project"}, {"formula": "LiAt", "space_group": "P6_3mc", "share_of_atoms": 0.154, "formation_energy_eV_per_atom": -1.168, "structure_is_by_analogy": true}], "energy_above_that_mixture_meV_per_atom": -6}, "notes_on_the_results": {"notes": ["Through its 3 S, each Li shares corners with 9 Li (Li–S–Li 75 to 167°) and 2 P. Through its 4 S, P shares corners with 12 Li. That count leaves out At.", "The formation energy is relative to bcc Li, black P (measured enthalpies usually start from red P or else from white P, which lies higher), orthorhombic S₈ and solid At₂ (a calculated form, as the solid has never been made).", "Another structure of this formula, one built by analogy with a form of Li₆PS₅I, in space group F-43m, lies 15 meV per atom above the crystal.", "The relaxed crystal is itself among the listed phases, one built by analogy with a form of Li₆PS₅I.", "No moments survive from a start with parallel spins.", "The band gap is direct, at Γ."]}, "run_times": {"relaxation_and_ground_state": ["The learned potential PET-MAD, first guess at the structure, which DFT may not use (26 atoms): 12 s on 4 vCPUs (AMD EPYC).", "Our DFT code, r²SCAN single point, 2 runs (26 atoms): 9 s (72 k-points) and 15 s (24 k-points, spin-polarised) on 16 vCPUs (AMD EPYC).", "Our DFT code, r²SCAN single point (26 atoms, 15 k-points): 30 s on 4 vCPUs (Intel Xeon).", "Our DFT code, r²SCAN relaxation (26 atoms, 24 k-points, 5 steps): 21 s on 16 vCPUs (AMD EPYC).", "Our DFT code, r²SCAN single point with band energies (26 atoms, 24 k-points, bands at 52 k-points): 41 s on 16 vCPUs (Intel Xeon).", "Our DFT code, r²SCAN single point with band energies (26 atoms, 24 k-points, bands at 5 k-points): 46 s on 4 vCPUs (Intel Xeon).", "Our DFT code, r²SCAN+SOC single point with band energies, 2 runs (26 atoms, 15 k-points): 2.5 min (bands at 9 k-points) and 15 min (with a search for the band edges over many further k-points) on 16 vCPUs (Intel Xeon).", "Together these used 5.2 vCPU-hours."]}}